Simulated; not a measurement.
{"formula": "Cs3RuF7", "space_group": "P4/mbm", "property": "Bader charges", "method": {"name": "r²SCAN, with Bader's analysis of the density", "program": "our DFT code", "known_error": "In our tests on over 100 crystals, our DFT code's and VASP's mean charges of an element differed by 0.01 e in the median, and by about 0.3 e at most, in perchlorates, where our DFT code's match a calculation with all the electrons."}, "notes": ["Sites are numbered by element in the order of the structure's list, and are given only where an element's atoms differ by 0.05 e or more.", "A Bader charge is not an oxidation state: in a salt it's usually smaller, and in an alloy it also counts how the atoms share the space.", "Our own script averages the atoms' charges, and gives any maximum of the density on a bond between two like atoms of a non-metal or metalloid to those atoms.", "The remaining notes are on the crystal's structure and ground state.", "r²SCAN can choose the wrong magnetic order, or give one to a crystal that really has none."], "caution": "The crystal's structure or ground state is in some doubt; see the notes after the results.", "structure": {"cell": {"a": 8.484, "c": 6.255}, "sites": [["Cs", "2a", 0, 0, 0], ["Cs", "4h", 0.1892, 0.6892, 0.5], ["Ru", "2d", 0, 0.5, 0], ["F", "2b", 0, 0, 0.5], ["F", "4g", 0.162, 0.662, 0], ["F", "8k", 0.3866, 0.8866, 0.2159]], "relaxed_in": "r²SCAN", "starting_structure": "a calculated one from the Alexandria database"}, "values": {"mean_charges_e": {"Cs": 0.93, "Ru": 2.19, "F": -0.71}, "charges_of_unlike_sites_e": {"F1": -0.89, "F2": -0.69, "F3": -0.68}, "mean_basin_volumes_Å3": {"Cs": 34.8, "Ru": 10.3, "F": 15.8}}, "ground_state": {"method": "r²SCAN", "program": "our DFT code", "energy_above_hull_meV_per_atom": 0, "magnetic_order": "ferromagnetic", "kind_of_order_is_decided_in_this_method": false}, "notes_on_the_results": {"notes": ["The remaining notes are on the crystal's structure and ground state.", "The magnetic order is undecided, since the lowest states are too close to rank with confidence.", "The gap depends on the order: in r²SCAN and on the same k-points, another state, with opposed spins and no net moment, has a gap that is 0.06 eV wider.", "Without a U, the gap in r²SCAN of a compound with moments on an open d shell can be several times too narrow.", "The ground state leaves out spin–orbit coupling, which is strong on Ru, and can change or remove the moments, and with them the order and any gap."]}, "run_times": {"this_property": ["Our DFT code, r²SCAN single point with Bader charges (22 atoms, 150 k-points, spin-polarised): 26 s on 16 vCPUs (AMD EPYC)."]}}